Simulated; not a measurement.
{"formula": "Ti2V2Mn", "space_group": "I4/mmm", "property": "magnetic ground state among collinear orders", "method": {"name": "r²SCAN", "program": "dft", "known_error": "On metals of V to Ni other than oxides and halides in our tests, it told rightly whether a magnet has a net moment or is an antiferromagnet in 82 of 96, made strong magnets' net moments 14% too large on average, and gave moments to 13 of 22 that have no magnetic order. Its competing phases and elements may have used any of our builds. Put on one zero, their energies agreed within 0.13 meV per atom in nine of ten, but about one magnetic run in fifty ended in another state."}, "notes": ["The moments are spins alone, and a site's is that within a sphere whose radius is about 0.4 of its atom's shortest bond.", "Plain r²SCAN's moments in the antiferromagnetic metals that we tested were about right where the measured ones are large, but 1 to 2 μB too high where those are about 2 μB or less. Plain r²SCAN also gives moments, small or large, to many metals that have no magnetic order."], "caution": "Some of these results are doubtful; see the notes after them.", "structure": {"cell": {"a": 3.077, "c": 15.544}, "sites": [["Ti", "4e", 0, 0, 0.3973], ["V", "4e", 0, 0, 0.2109], ["Mn", "2a", 0, 0, 0]], "relaxed_in": "r²SCAN", "starting_structure": "a calculated one from the Alexandria database"}, "values": {"magnetic_order": "antiferromagnetic", "kind_of_order_is_decided_in_this_method": true, "net_moment_μB_per_formula_unit": 0.0, "site_moments_μB": {"Ti": [0.57, -0.57], "V": [0.19, -0.19], "Mn": [3.0, -3.0]}, "list_of_orders": [{"order": "the ground state's order (spins opposed in none of the Mn–Mn pairs at 3.08 Å and all at 8.01 Å)", "energy_meV_per_magnetic_atom": -2.2}, {"order": "spins opposed in none of the Mn–Mn pairs at 3.08 Å and half at 8.01 Å", "energy_meV_per_magnetic_atom": 0.0}, {"order": "parallel spins on Mn with Ti opposed", "energy_meV_per_magnetic_atom": 0}, {"order": "spins opposed in 1/4 of the Mn–Mn pairs at 3.08 Å and 1/4 at 8.01 Å", "energy_meV_per_magnetic_atom": 74}, {"order": "spins opposed in all of the Mn–Mn pairs at 3.08 Å and half at 8.01 Å (2.3 μB on Mn)", "energy_meV_per_magnetic_atom": 270}]}, "ground_state": {"method": "r²SCAN", "program": "dft", "energy_above_hull_meV_per_atom": 83}, "notes_on_the_results": {"notes": ["By their coarse meshes of k-points, the list's energies can be several meV off.", "Spins are parallel out to 6.88 Å, and opposed in all of the Mn–Mn pairs at 8.07 Å and in none at 8.70 Å. The spins form alternating (001) layers, 7.8 Å apart.", "This is the lowest state found from nine collinear starts. The list's distances and energies, per Mn, are from rougher runs with fewer k-points, on the structure relaxed from parallel spins. With the two compared states relaxed and with the full k-points, this state lies 6.4 meV per Mn below the state whose large Mn spins are parallel. The list leaves out further states, from +137 up."]}}